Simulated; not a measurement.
{"formula": "Fe3Rh4Zn", "space_group": "Pmmm", "property": "electric field gradients and quadrupole couplings", "method": {"name": "r²SCAN", "program": "dft", "known_error": "In our tests on 74 crystals, none a known magnet or with a U, 83 quadrupole couplings lay typically 10% from the measured ones, but small ones can be far off, and in four salts with nearly degenerate d orbitals Fe's Mössbauer splittings were mostly 1.6 to 3 times too large."}, "notes": ["The gradients are for atoms at rest. Vzz is the tensor's principal value of largest size. A coupling is the size of eQVzz/h, for the isotope's tabulated quadrupole moment Q (Stone, IAEA, INDC(NDS)-0833, 2021). A site's number counts its element's sites in the structure's order.", "The gradients are those of the magnetic state, whose order, uneven filling of the orbitals or slight distortion can give a site a gradient or an asymmetry that the structure's symmetry forbids. Where it makes a site's atoms differ, the largest is given. An NQR line leaves out the hyperfine field of that order, which would split it.", "The remaining notes are on the crystal's structure and ground state.", "r²SCAN puts the magnetic metals Cr, Fe and Co too low in energy beside many of their compounds, so one that has been made can seem unstable, most of all where that element is among its competing phases.", "r²SCAN can give a metal moments that are too large, or that the real one lacks, and can choose the wrong order."], "caution": "The crystal's structure or ground state is in some doubt; see the notes after the results.", "values": {"sites": {"Fe1": {"Vzz_1e21_V_per_m2": -0.73, "asymmetry": 0.17}, "Fe2": {"Vzz_1e21_V_per_m2": -0.33, "asymmetry": 0.5}, "Rh1": {"Vzz_1e21_V_per_m2": 1.2, "asymmetry": 0.01}, "Rh2": {"Vzz_1e21_V_per_m2": 1.54, "asymmetry": 0.37}, "Rh3": {"Vzz_1e21_V_per_m2": -0.86, "asymmetry": 0.49}, "Zn": {"Vzz_1e21_V_per_m2": -1.21, "asymmetry": 0.23, "Vzz_axis": "along b", "isotope": "67Zn", "quadrupole_coupling_size_MHz": 3.56, "highest_NQR_line_MHz": 1.06}}}, "structure": {"cell": {"a": 2.994, "b": 4.237, "c": 8.444}, "sites": [["Fe", "1a", 0, 0, 0], ["Fe", "2r", 0, 0.5, 0.2536], ["Rh", "1f", 0.5, 0.5, 0], ["Rh", "1h", 0.5, 0.5, 0.5], ["Rh", "2s", 0.5, 0, 0.2441], ["Zn", "1c", 0, 0, 0.5]], "relaxed_in": "r²SCAN", "starting_structure": "a calculated one from the Alexandria database"}, "ground_state": {"method": "r²SCAN", "program": "dft", "energy_above_hull_meV_per_atom": 17, "magnetic_order": "ferromagnetic"}, "notes_on_the_results": {"notes": ["At Fe1, Fe2, Rh1, Rh2 and Rh3, a coarser mesh of k-points may change the gradient by up to a quarter, or by 0.04 × 10²¹ V/m² where it is small.", "The remaining notes are on the crystal's structure and ground state.", "The crystal lies 17 meV per atom above another structure of this formula, one built by analogy with a form of Sc₃Rh₄Zn, in space group R-3m.", "The ground state leaves out spin–orbit coupling, which is strong on Rh, and can change or remove the moments, and with them the order and any gap."]}, "run_times": {"this_property": ["r²SCAN single point with electric field gradients, 2 runs (8 atoms, spin-polarised): 43 s (1,728 k-points) and 70 s (3,640 k-points) on 16 vCPUs (AMD EPYC)."]}}